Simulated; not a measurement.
{"formula": "KTlCdGeTe4", "space_group": "I222", "property": "band gap under pressure", "method": {"name": "r²SCAN+rVV10, from cells of slightly less and more volume with the shape and atoms relaxed, at 0 K", "program": "dft", "known_error": "In our tests of r²SCAN on nine mostly stiff crystals without moments, the gap's dE/d ln V was on average 1.0 eV from the measured one and its dE/dP 7 meV per GPa, though a soft crystal's error per GPa can be many times that."}, "notes": ["The slopes leave out spin–orbit coupling, which can change them.", "The remaining notes are on the crystal's structure and ground state.", "Without spin–orbit coupling, a narrow gap in r²SCAN+rVV10 of a compound of Sb, Te, Hg or Tl can be too wide as well as too narrow.", "With spin–orbit coupling a gap in r²SCAN+rVV10 is usually too narrow, so it needn't be nearer the real one than the gap without."], "values": {"gap_slope_with_pressure_meV_per_GPa": -57.6, "gap_slope_with_log_volume_eV": 1.41, "least_direct_gap_slope_with_log_volume_eV": 1.49, "hydrostatic_bulk_modulus_GPa": 24.5}, "structure": {"cell": {"a": 7.155, "b": 8.375, "c": 8.515}, "sites": [["K", "2a", 0, 0, 0], ["Tl", "2b", 0.5, 0, 0], ["Cd", "2d", 0, 0.5, 0], ["Ge", "2c", 0, 0, 0.5], ["Te", "8k", 0.2248, 0.1738, 0.3271]], "relaxed_in": "r²SCAN+rVV10", "starting_structure": "a calculated one from the Open Quantum Materials Database"}, "ground_state": {"method": "r²SCAN+rVV10", "program": "dft", "energy_above_hull_meV_per_atom": 0, "band_gap_eV": 1.08, "band_gap_with_spin_orbit_eV": 0.93, "magnetic_order": "none"}, "notes_on_the_results": {"notes": ["With 2% less and more volume (steps of 0.02 in ln V), and the shape and atoms relaxed, the pressure changes by +0.52 and −0.47 GPa, which is a bulk modulus of 24.5 GPa. Each 1% of volume changes a by 0.23%, b by 0.37% and c by 0.40%.", "The r²SCAN+rVV10 gap changes by −28 meV when squeezed and by +28 meV when stretched, so dE/d ln V is 1.41 eV and dE/dP is −57.6 meV per GPa.", "The least direct gap changes by −31 meV when squeezed and by +29 meV when stretched, so its dE/d ln V is 1.49 eV and its dE/dP is −60.9 meV per GPa."]}, "run_times": {"this_property": ["r²SCAN+rVV10 relaxation in a fixed cell, 6 runs (8 atoms, 192 k-points): from 9 s (3 steps) to 50 s (4 steps) on 16 vCPUs, summing to 2.0 min.", "r²SCAN+rVV10 single point with band energies, 3 runs (8 atoms): from 10 s (32 k-points, bands at 22 k-points) to 33 s (32 k-points, bands at 44 k-points) on 4 vCPUs (Intel Xeon), summing to 76 s.", "Together these used 37 vCPU-minutes."]}}